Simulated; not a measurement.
{"formula": "Ca2TaVO6", "space_group": "P2_1/c", "property": "surface energy and band edges", "of": {"face": "(1 0 -1)", "termination": "2 O, with O at 0.63 Å beneath it as cut"}, "method": {"name": "r²SCAN+U (U = 1 eV on V) on a slab", "program": "dft"}, "notes": ["The cut breaks 14.0 Ca–O (2.35 to 2.60 Å), 4.7 Ta–O (2.00 Å) and 4.7 V–O (2.06 Å) bonds per nm², for the two new faces together.", "In the slab, the orbitals that have a U started from the crystal's own filling. The free atoms were slightly shaken. The outer ions' other fillings weren't searched, and one may lie lower.", "The slab is bare and stoichiometric. A learned potential (PET-OMat) chose its cut and starting positions, from which r²SCAN+U relaxed it.", "The values leave out spin–orbit coupling.", "The remaining notes are on the crystal's structure and ground state.", "In our tests on oxides, the gap in r²SCAN with a U missed measured ones by 0.5 eV on average, and was about as often too wide as too narrow.", "r²SCAN+U can choose the wrong magnetic order, or give one to a crystal that really has none."], "caution": "Some of these results are doubtful; see the notes after them.", "structure": {"cell": {"a": 5.443, "b": 5.566, "c": 9.422, "beta": 125.26}, "sites": [["Ca", "4e", 0.2629, 0.0476, 0.7509], ["Ta", "2a", 0, 0, 0], ["V", "2d", 0.5, 0, 0.5], ["O", "4e", 0.1625, 0.0257, 0.25], ["O", "4e", 0.2476, 0.7129, 0.0484], ["O", "4e", 0.3382, 0.2066, 0.0443]], "relaxed_in": "r²SCAN+U (U = 1 eV on V)", "starting_structure": "a calculated one from the Alexandria database", "slab": {"atoms": 80, "thickness_A": 10.9, "surface_cell": {"a": 7.69, "b": 11.13, "gamma": 90.0}}}, "values": {"surface_energy_J_per_m2": null, "ionisation_energy_eV": null, "electron_affinity_eV": null}, "ground_state": {"method": "r²SCAN+U", "program": "dft", "energy_above_hull_meV_per_atom": 0, "magnetic_order": "antiferromagnetic"}, "notes_on_the_results": {"notes": ["The slab, or the cell that it's set against, may not have kept the crystal's state of spins and orbitals. So its figures are unreliable, and none is given as a value."], "on_the_method": {"known_error": "None applies, since it gives no value."}}, "run_times": {"this_property": ["The learned potential PET-OMat, first guess at the structure, which DFT may not use (40 atoms): 8 s on 4 vCPUs (AMD EPYC).", "The learned potential PET-OMat, screening and relaxations of candidate slabs, 4 runs: from 2.2 min (at most 96 atoms, 1 face) to 9.7 min (at most 200 atoms, 8 faces) on 16 vCPUs (AMD EPYC), summing to 20 min.", "r²SCAN+U single point, 10 runs (spin-polarised): from 48 s (40 atoms, 30 k-points) to 12 min (120 atoms, 9 k-points, cell with vacuum) on 16 vCPUs (Intel Xeon), summing to 33 min.", "r²SCAN+U relaxation in a fixed cell, 7 runs (spin-polarised): from 2.9 min (40 atoms, 30 k-points, 5 steps) to 9.9 min (80 atoms, 9 k-points, cell with vacuum, 8 steps) on 16 vCPUs (Intel Xeon), summing to 45 min.", "r²SCAN+U single point with band energies, 2 runs (spin-polarised): 36 s (40 atoms, 16 k-points, bands at 1 k-point) and 16 min (120 atoms, 12 k-points, bands at 17 k-points, cell with vacuum) on 16 vCPUs (Intel Xeon).", "HSE06 single point with band energies (40 atoms, 16 k-points, bands at 2 k-points, spin-polarised): 3.1 min on 32 vCPUs (AMD EPYC).", "HSE06 single point (80 atoms, 6 k-points, spin-polarised, cell with vacuum): 11 h on 32 vCPUs (Intel Xeon).", "Together these used 376 vCPU-hours.", "These runs were for 3 cuts of its faces together."]}}